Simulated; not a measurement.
{"formula": "YAuGa4", "space_group": "Cmcm", "property": "electric field gradients and quadrupole couplings", "method": {"name": "r²SCAN", "program": "dft", "known_error": "These runs use's own PAW data, which differ from the ground state's."}, "notes": ["The gradients are for atoms at rest. Vzz is the tensor's principal value of largest size. A coupling is the size of eQVzz/h, for the isotope's tabulated quadrupole moment Q (Stone, IAEA, INDC(NDS)-0833, 2021). A site's number counts its element's sites in the structure's order.", "Spin–orbit coupling is left out, which can move the gradients at and beside Au. In our tests it moved some heavy elements' by next to nothing, and Bi's in Bi₂Se₃ by over half."], "caution": "Some of these results are doubtful; see the notes after them.", "structure": {"cell": {"a": 4.214, "b": 15.738, "c": 6.83}, "sites": [["Y", "4c", 0, 0.3836, 0.25], ["Au", "4c", 0, 0.7244, 0.25], ["Ga", "4a", 0, 0, 0], ["Ga", "4c", 0, 0.5625, 0.25], ["Ga", "8f", 0, 0.1716, 0.0476]], "relaxed_in": "r²SCAN", "starting_structure": "a calculated one from the Alexandria database"}, "values": {"sites": {"Y": {"Vzz_1e21_V_per_m2": 3.85, "asymmetry": 0.34}, "Au": {"Vzz_1e21_V_per_m2": 4.06, "asymmetry": 0.57, "Vzz_axis": "along c", "isotope": "197Au", "quadrupole_coupling_size_MHz": 53.7, "highest_NQR_line_MHz": 28.3}, "Ga1": {"Vzz_1e21_V_per_m2": 5.17, "asymmetry": 0.9, "isotope": "69Ga", "quadrupole_coupling_size_MHz": 21.4, "highest_NQR_line_MHz": 12.1}, "Ga2": {"Vzz_1e21_V_per_m2": -6.87, "asymmetry": 0.15, "isotope": "69Ga", "quadrupole_coupling_size_MHz": 28.4, "highest_NQR_line_MHz": 14.2}, "Ga3": {"Vzz_1e21_V_per_m2": 3.82, "asymmetry": 0.51, "isotope": "69Ga", "quadrupole_coupling_size_MHz": 15.8, "highest_NQR_line_MHz": 8.24}}}, "ground_state": {"method": "r²SCAN", "program": "dft", "energy_above_hull_meV_per_atom": 78, "magnetic_order": "none"}, "notes_on_the_results": {"notes": ["At Au, a coarser mesh of k-points changes the gradient by 9%.", "By Löwdin's projections in the DFT code, Au's d orbitals hold 9.50 electrons, and dxy + dx²−y² − (dxz + dyz)/2 − dz² is −0.03, with z along the axis of Vzz. These counts move charge from anions to cations, so they compare only between sites with like neighbours, and to about 0.03 electron. A positive imbalance makes Vzz more positive, but uneven p orbitals, which aren't counted, often outweigh it.", "The gradient at Au is less sure than the known error says. Those of linear gold(I) were 11 to 38% too small, and those of square-planar gold(III) up to 1.9 mm/s off, most of all where the measured one is near zero.", "At Y, Ga1, Ga2 and Ga3, a coarser mesh of k-points may change the gradient by up to a quarter, or by 0.04 × 10²¹ V/m² where it is small.", "Where the asymmetry is near 1, Vzz's sign and axis say little."]}, "run_times": {"this_property": ["r²SCAN single point with electric field gradients (12 atoms, 800 k-points): 2.6 min on 4 vCPUs (Intel Xeon).", "r²SCAN single point with electric field gradients on a coarser k-mesh as a check (12 atoms, 384 k-points): 41 s on 4 vCPUs (Intel Xeon).", "r²SCAN single point (12 atoms, 384 k-points): 69 s on 4 vCPUs (Intel Xeon).", "Together these used 18 vCPU-minutes."]}}